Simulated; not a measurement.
{"formula": "Y2MnIr4Ga3", "space_group": "P-4m2", "property": "plasma frequency and Fermi velocity", "method": {"name": "r²SCAN", "program": "The DFT code and BoltzTraP2 26.3.1", "known_error": "In our tests on 28 metals, its plasma frequencies missed the measured ones by 13% in the median and were mostly too high, most of all in the magnets Fe and FeSn, at 1.7 and 2.6 times the measured."}, "notes": ["BoltzTraP2 interpolated the bands from 390 irreducible k-points. The sums over the Fermi surface are at 300 K, without spin–orbit coupling. The plasma frequency is Drude's, unscreened. All electrons are taken to have one mean free path λ, which isn't calculated. Correlations that make electrons heavier are left out.", "These are the figures of the magnetic order that is given, and can change much with that order.", "The remaining notes are on the crystal's structure and ground state.", "r²SCAN can give a metal moments that are too large, or that the real one lacks, and can choose the wrong order."], "structure": {"cell": {"a": 4.199, "c": 10.168}, "sites": [["Y", "2g", 0, 0.5, 0.2657], ["Mn", "1a", 0, 0, 0], ["Ir", "1c", 0.5, 0.5, 0.5], ["Ir", "1d", 0, 0, 0.5], ["Ir", "2g", 0, 0.5, 0.8665], ["Ga", "1b", 0.5, 0.5, 0], ["Ga", "2g", 0, 0.5, 0.6274]], "relaxed_in": "r²SCAN", "starting_structure": "a calculated one from the Alexandria database"}, "values": {"plasma_frequency_eV": 2.54, "rms_fermi_velocity_1e5_m_per_s": 3.54, "resistivity_times_mean_free_path_1e-16_ohm_m2": 29.3, "lowest_plasma_frequency_eV": 2.54, "highest_plasma_frequency_eV": 2.55, "resistivity_times_mean_free_path_along_best_axis_1e-16_ohm_m2": 28.1, "resistivity_times_mean_free_path_along_worst_axis_1e-16_ohm_m2": 32.0}, "ground_state": {"method": "r²SCAN", "program": "dft", "energy_above_hull_meV_per_atom": 26, "magnetic_order": "antiferromagnetic"}, "notes_on_the_results": {"notes": ["The plasma frequency is 2.55 eV in the ab plane and 2.54 along c, with a root mean square of 2.54. On their own k-mesh, these sums have 0.36 states per eV and atom at the Fermi level.", "The resistivity times λ is 28.1 × 10⁻¹⁶ Ω m² in the ab plane and 32.0 along c, with a harmonic mean of 29.3."]}, "run_times": {"this_property": ["r²SCAN single point with band energies, 8 runs (20 atoms, 288 k-points, spin-polarised): from 89 s (bands at 30 k-points) to 8.0 min (bands at 320 k-points) on 16 vCPUs, summing to 26 min.", "BoltzTraP2, band interpolation and Boltzmann transport, 4 runs (20 atoms, 18 bands): from 4 s (30 irreducible k-points) to 6 s (390 irreducible k-points) on 4 vCPUs (AMD EPYC), summing to 19 s.", "Together these used 7.0 vCPU-hours."]}}